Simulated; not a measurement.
{"formula": "Ti6GaSi", "space_group": "P-6m2", "property": "relaxed structure and formation energy", "method": {"name": "r²SCAN", "program": "dft", "known_error": "On alloys and other crystals with few anions or none in our tests, it missed measured formation enthalpies by 0.05 eV per atom and volumes by 1.5% on average. Its competing phases and elements may have used any of our builds. Put on one zero, their energies agreed within 0.13 meV per atom in nine of ten, but about one magnetic run in fifty ended in another state."}, "notes": ["A learned potential took the relaxation's first steps, and DFT finished it. No distortion of lower symmetry was looked for, except any that an order of spins or orbitals brings, so the crystal may be unstable against one.", "The hull is built from a list of measured and predicted phases of these elements, in the same method. Most of those were relaxed by a learned potential and then loosely by DFT, which in a few left the potential's cell as it was.", "In our tests the cohesive energies of 22 transition metals missed by 0.4 eV per atom on average, and a compound carries its elements' errors in proportion.", "The states at the Fermi level are averaged over about 0.1 eV.", "A label such as Ti1 counts that element's sites, in the structure's order.", "The formation energy is relative to ω-Ti (lower in r²SCAN than its usual form), α-Ga and diamond Si.", "Our list of phases has no other structure of this formula, so none was compared."], "structure": {"cell": {"a": 5.655, "c": 4.563}, "sites": [["Ti", "3j", 0.4941, 0.5059, 0], ["Ti", "3k", 0.837, 0.163, 0.5], ["Ga", "1a", 0, 0, 0], ["Si", "1d", "1/3", "2/3", 0.5]], "relaxed_in": "r²SCAN", "before_relaxation": {"source": "a calculated one from the Alexandria database", "space_group": "P-6m2", "cell": {"a": 5.661, "c": 4.59}, "sites": [["Ti", "3j", 0.4948, 0.5052, 0], ["Ti", "3k", 0.836, 0.164, 0.5], ["Ga", "1a", 0, 0, 0], ["Si", "1d", "1/3", "2/3", 0.5]]}}, "values": {"formation_energy_eV_per_atom": -0.416, "energy_above_hull_meV_per_atom": 25, "cohesive_energy_eV_per_atom": 4.87, "band_gap_eV": 0.0, "states_at_fermi_level_per_eV_per_atom": 0.57, "unenhanced_sommerfeld_coefficient_mJ_per_K2_per_mol_of_atoms": 1.34, "density_g_per_cm3": 5.06, "volume_Å3_per_atom": 15.79, "magnetic_order": "none", "dimensions_of_bonding": 3, "is_polar": false, "nearest_neighbours_Å": {"Ti–Ti": 2.73, "Ti–Si": 2.77, "Ti–Ga": 2.78}, "neighbours": {"Ti1": "8 Ti (2 at 2.73, 4 at 2.83 and 2 at 2.93 Å), 2 Si at 2.77 Å and 2 Ga at 2.83 Å [anticuboctahedron]", "Ti2": "8 Ti (2 at 2.76, 4 at 2.83 and 2 at 2.89 Å), 2 Ga at 2.78 Å and 2 Si at 2.83 Å [anticuboctahedron]", "Ga": "12 Ti (6 at 2.78 and 6 at 2.83 Å) [anticuboctahedron]", "Si": "12 Ti (6 at 2.77 and 6 at 2.83 Å) [anticuboctahedron]"}, "shortest_distances_of_other_pairs_Å": {"Ga–Si": 3.98}, "lowest_mixture_of_other_formulas": [{"formula": "Ti3Ga", "space_group": "P6_3/mmc", "share_of_atoms": 0.5, "formation_energy_eV_per_atom": -0.346, "structure_is_from": "the Materials Project"}, {"formula": "Ti2Si", "space_group": "I4/mcm", "share_of_atoms": 0.375, "formation_energy_eV_per_atom": -0.714, "structure_is_by_analogy": true}, {"formula": "Ti", "share_of_atoms": 0.125}], "energy_above_that_mixture_meV_per_atom": 25}, "notes_on_the_results": {"notes": ["The relaxed crystal is itself among the listed phases, one from Alexandria.", "No lower state came from starting with parallel or opposed spins."]}, "run_times": {"relaxation_and_ground_state": ["The learned potential PET-MAD, first guess at the structure, which DFT may not use (8 atoms): 15 s on 4 vCPUs (AMD EPYC).", "r²SCAN single point, 9 runs: from 7 s (8 atoms, 80 k-points, spin-polarised) to 62 s (16 atoms, 192 k-points, spin-polarised, light settings) on 4 vCPUs, summing to 3.6 min.", "r²SCAN single point, 3 runs: from 7 s (8 atoms, 392 k-points, spin-polarised, light settings) to 24 s (16 atoms, 192 k-points, spin-polarised, light settings) on 16 vCPUs (AMD EPYC), summing to 39 s.", "r²SCAN relaxation (8 atoms, 392 k-points, 4 steps): 20 s on 4 vCPUs (AMD EPYC).", "r²SCAN single point with band energies (8 atoms, 441 k-points, bands at 166 k-points): 18 s on 4 vCPUs (AMD EPYC).", "Together these used 28 vCPU-minutes."]}}